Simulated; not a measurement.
{"formula": "SrZnOS", "space_group": "Pbca", "property": "refractive index and optical absorption", "method": {"name": "r²SCAN by independent particles, moved to HSE06's gap, without excitons, local fields, phonons or spin–orbit coupling", "program": "dft", "known_error": "In our tests on 54 crystals with direct gaps over 1.2 eV, it missed the refractive index measured below the gap by 3% on average, while Abbe numbers were about a quarter too high, and absorption near the edge was often only half the measured."}, "notes": ["The onsets share the error of HSE06's gap. In our tests on 150 semiconductors to which it gave 1 to 4 eV, HSE06 missed the measured gap by 0.3 eV on average, and was up to about 1 eV too narrow in ionic ones.", "The remaining notes are on the crystal's structure and ground state.", "The gap in r²SCAN is typically 20 to 30% too narrow, by our tests."], "values": {"refractive_index_at_long_wavelengths": 2.03, "electronic_permittivity": 4.13, "refractive_index_at_589_nm": 2.1, "refractive_index_at_589_nm_by_polarisation": {"along a": 2.04, "along b": 2.19, "along c": 2.06}, "birefringence_at_long_wavelengths": 0.124, "birefringence_at_589_nm": 0.146, "abbe_number": 22, "onset_of_direct_absorption_at_1_per_μm_eV": 3.83, "onset_above_band_gap_eV": 0.06, "onset_of_direct_absorption_at_10_per_μm_eV": 4.76, "direct_absorption_at_589_nm_per_μm": 0, "efficiency_of_an_ideal_solar_cell_0.5_μm_thick_by_direct_absorption_percent": 0.2}, "structure": {"cell": {"a": 5.968, "b": 7.808, "c": 13.395}, "sites": [["Sr", "8c", 0.2485, 0.1248, 0.098], ["Zn", "8c", 0.1747, 0.6248, 0.8169], ["O", "8c", 0.1548, 0.1249, 0.6954], ["S", "8c", 0.2493, 0.1254, 0.4169]], "relaxed_in": "r²SCAN", "starting_structure": "a calculated one from the Open Quantum Materials Database"}, "ground_state": {"method": "r²SCAN", "program": "dft", "energy_above_hull_meV_per_atom": 9, "magnetic_order": "none"}, "notes_on_the_results": {"notes": ["Every transition is moved up by 0.71 eV, which makes the least direct gap 3.78 eV, as in HSE06. That is also its band gap.", "The transition across r²SCAN's least direct gap, at Γ, is allowed: its Kane energy 2|p|²/m is 3.40 eV, as a mean over polarisations (0.00 along a, 10 along b and 0.00 along c). Another strong transition lies only 0.09 eV higher, and isn't counted.", "Some polarisation reaches 1 per μm at 3.78 eV, and at 3.90 eV all of them do, a spread of 0.12 eV. By axis, it is first reached at 3.90 eV along a, 3.78 eV along b and 3.87 eV along c.", "Up to 11 eV, the mean ε₂, smoothed by 0.1 eV, has peaks of 5.4 at 5.8 eV and 5.9 at 8.0 eV.", "The remaining notes are on the crystal's structure and ground state.", "The crystal lies 9 meV per atom above another structure of this formula, one from OQMD in space group P6_3mc."]}, "run_times": {"this_property": ["HSE06 single point with band energies (32 atoms, 18 k-points, bands at 4 k-points): 82 s on 32 vCPUs (Intel Xeon).", "r²SCAN single point with independent-particle optics (32 atoms, 36 k-points, 18-point k-mesh for the optics, 297 bands, k·p interpolation between the k-points): 3.3 min on 4 vCPUs (Intel Xeon).", "r²SCAN single point with independent-particle optics (32 atoms, 36 k-points, 1 k-point for the optics, 97 empty bands): 80 s on 4 vCPUs (Intel Xeon).", "Together these used 62 vCPU-minutes."]}}